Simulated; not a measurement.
{"formula": "Ba6OSe3S2", "space_group": "C2/m", "property": "electronic permittivity and Born charges", "method": {"name": "HSE06 perturbation theory, with the ions held, on the structure from r²SCAN+rVV10", "program": "dft", "known_error": "In our tests of HSE06 on 19 crystals without moments, the electronic permittivity was typically 2% from the measured one, and at worst 35% too low."}, "notes": ["The indices and the reflectance, at normal incidence, hold well below the gap and above the vibrations, and the polarisability is by Clausius and Mossotti's relation. A single permittivity is a mean over directions, and the single index and the reflectance follow from the mean electronic permittivity. The principal indices are listed lowest first, and the birefringence is their spread.", "Tensors have x along a and y in the plane of a and b, and a Born tensor is that of the atom at its site's listed position, with a row for each direction of the field. An element's sites are numbered in the structure's order.", "The remaining notes are on the crystal's structure and ground state.", "The gap in r²SCAN+rVV10 is typically 20 to 30% too narrow, by our tests."], "caution": "Some of these results are doubtful; see the notes after them.", "structure": {"cell": {"a": 19.565, "b": 4.5, "c": 9.032, "beta": 103.54}, "sites": [["Ba", "4i", 0.1526, 0, 0.0807], ["Ba", "4i", 0.1689, 0, 0.5812], ["Ba", "4i", 0.4999, 0, 0.7749], ["O", "2a", 0, 0, 0], ["Se", "2c", 0, 0, 0.5], ["Se", "4i", 0.3305, 0, 0.1628], ["S", "4i", 0.3362, 0, 0.6701]], "relaxed_in": "r²SCAN+rVV10", "starting_structure": "a calculated one from the Alexandria database"}, "values": {"electronic_permittivity": 4.5, "refractive_index": 2.12, "principal_refractive_indices": [2.119, 2.121, 2.124], "birefringence": 0.005, "reflectance_below_the_gap": 0.129, "electronic_polarisability_Å3_per_formula_unit": 49.7, "electronic_permittivity_tensor": [[4.5, 0, 0.01], [0, 4.5, 0], [0.01, 0, 4.51]], "born_charges_e": [{"site": "Ba1", "mean": 2.58, "tensor": [[2.52, 0, -0.05], [0, 2.59, 0], [-0.07, 0, 2.62]]}, {"site": "Ba2", "mean": 2.54, "tensor": [[2.55, 0, 0.01], [0, 2.53, 0], [0.04, 0, 2.55]]}, {"site": "Ba3", "mean": 2.58, "tensor": [[2.7, 0, 0.04], [0, 2.51, 0], [0.03, 0, 2.53]]}, {"site": "O", "mean": -2.78, "tensor": [[-2.92, 0, -0.02], [0, -2.69, 0], [0.02, 0, -2.73]]}, {"site": "Se1", "mean": -2.43, "tensor": [[-2.51, 0, -0.05], [0, -2.36, 0], [-0.06, 0, -2.43]]}, {"site": "Se2", "mean": -2.46, "tensor": [[-2.42, 0, 0.05], [0, -2.5, 0], [0.06, 0, -2.47]]}, {"site": "S", "mean": -2.63, "tensor": [[-2.64, 0, -0.02], [0, -2.59, 0], [-0.04, 0, -2.66]]}]}, "ground_state": {"method": "r²SCAN+rVV10", "program": "dft", "energy_above_hull_meV_per_atom": 81, "magnetic_order": "none"}, "notes_on_the_results": {"notes": ["Those differ slightly, which adds to the error of any difference between the runs, and can by itself fail a check.", "The field's k-mesh was a little too coarse. So HSE06's response is corrected by two thirds of the change that r²SCAN shows from that mesh to a converged one, since HSE06's electronic permittivity changed by about that share in our tests. Uncorrected, the mean electronic permittivity is 4.42.", "The structure's stability wasn't tested in HSE06. In r²SCAN+rVV10 a vibration at Γ is imaginary, at 89i cm⁻¹."]}, "run_times": {"this_property": ["HSE06 single point (12 atoms, 15 k-points): 14 s on 16 vCPUs (Intel Xeon).", "HSE06 DFPT permittivity and Born charges with their ground state (12 atoms, 15 k-points): 12 min on 32 vCPUs (Intel Xeon).", "r²SCAN DFPT permittivity and Born charges with their ground state (12 atoms, 15 k-points): 67 s on 16 vCPUs (Intel Xeon).", "r²SCAN DFPT permittivity and Born charges with their ground state (12 atoms, 36 k-points, further k-points of its own for the field's response): 28 s on 16 vCPUs (AMD EPYC).", "Together these used 7.1 vCPU-hours."]}}